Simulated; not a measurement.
{"film": "amorphous In–Ga–Zn oxide (In:Ga:Zn = 3:2:1)", "defect": "one F in place of an O", "series": "F atoms in place of O in amorphous In–Ga–Zn oxide (In:Ga:Zn = 3:2:1), from site to site", "method": "Plane-wave PAW DFT in our DFT code, at the one k-point (¼, ¼, ¼) and at the film's own fixed lattice. r²SCAN found the structures, with the middle of a smooth cutoff at 330 eV in the searches and then at 540 eV. HSE06, DD-PBE0 and HISS are single points at those structures, at 510 eV. DD-PBE0 has 1/ε∞ = 0.267 of exact exchange, by the film's calculated ε∞, and HISS is a double range-separated hybrid. An even number of electrons was relaxed without spin, and then tested for a lower magnetic state in r²SCAN, but not in the hybrids. \"HSE06, relaxed\" is no single point, but has each structure converged again in HSE06. At each charge DFT relaxed starting structures about the site. Where a first round of those gave a form of the wanted sort, with an even number of electrons, a learned potential proposed more. The lowest form of that sort was taken, which needn't be the lowest in the cell. Where hops were searched, it then settled, step by step, into any lower minimum that it reaches with its charge kept, either over less than 0.2 eV or, if that minimum is no hop away, by a way no higher than its lowest hop. The film wasn't annealed about it. At +1 it's the ion F⁻ at the chosen O's site, or within 2.5 Å of it. At −1, r²SCAN searched for a form that traps two further electrons on metals, of which one lies within 4.2 Å of that site or of the ion. Where there is none, or the level (+1/−1) lies over the conduction edge, it's a shallow donor as far as this search shows, and any such trap is at most metastable. Its starts had the ion at or beside its site, so that form and level are for an ion that has had no time to diffuse away. Parting into a neutral vacancy and a distant ion is often lower, and is estimated apart, where both were calculated. That adds the vacancy's formation energy to that of the added ion that is its cell's lowest in r²SCAN, with no interaction or barrier. Charge 0 wasn't searched, since all three traps of one electron that we tested gave it to the band in a larger cell. A formation energy has the Fermi level at the same method's conduction edge, counts F from ½F₂ and O from ½O₂ at rest, and has Kumagai and Oba's correction for a charge's images. A level (q/q′) is the Fermi level at which those charges' lowest forms tie. Unless they say otherwise, levels are counted from the same method's conduction edge in the perfect cell, with its atoms at rest, so a positive one is in the band. The valence edge is that cell's highest filled level, and a level under it means that the holes would rather be in the band. Two charges' forms may lie at different places, and what is calculated from both then includes the energy of that move. The edges are from a 2×2×2 mesh through Γ. Electrons that spread over more than a quarter of the atoms are the band's, and give no value. Atoms' charges and spins, lengths and harmonic wavenumbers are r²SCAN's, the last with all but the defect's own atoms held. A free energy adds the ideal gases, those atoms' modes and an O₂'s spin states, less the chosen O's three modes for each O of the film that those atoms include or replace, and no other change in the film's vibrations or edges. To see whether the glass itself had relaxed, each of r²SCAN's forms was undone and relaxed, which can miss a gain. A form one hop away wasn't, and may include one. It's the end of a hop that was recorded, and others may end lower. In, Ga and Zn count as bonded to O, F or N within 2.65, 2.35 and 2.5 Å, and to Cl within 0.35 more. Two anions are bonded within 2.1 Å, or 2.3 with Cl. A metal's count of O leaves out an added O₂. Its bond to O is broken or made if it passes that length by 0.15 Å on both sides. Coordinates are in Å from the middle of the defect's anions, or from the O that has most of a lone hole, as are a form's distances to the chosen site and to other forms. The film's change leaves out any atom that is added or taken out, with its bonds.", "film's_making": "The film is modelled by 8 cubic, periodic and stoichiometric cells of 174 atoms, with no surface and no hydrogen of their own. A learned potential cooled each from a melt, at 10 K/ps from 1,900 to 700 K, at no pressure. r²SCAN relaxed the cells to zero pressure, though a cube keeps a shear stress of about 1 GPa, and aged them: it put a vacancy (neutral, and +2) or a proton at each O, or a hydride beside each metal atom, relaxed, undid that and relaxed again, and kept any form that was over 0.04 eV lower with no O–O or metal–metal bond. A wider search can still find lower ones. A sputtered or ALD film isn't made so, and its structure may differ.", "known_errors": "At 30 sites of ten such defects in three compositions, r²SCAN's search was repeated with up to twice the starts and other random shakes. Of their 55 forms, 51 kept their energy within 0.05 eV. The other four differed by 0.3 to 0.5 eV (20 to 35% of r²SCAN's mean gap), two each way, so a search can miss a lower form. The two that fell were among the five traps beside F or Cl, so the level (+1/−1) may well be too high, there by 0.15 eV. In cells four times as large, relaxed again in r²SCAN at the lower cutoff and with no new search, 55 formation energies moved by 0.13 eV, and 39 levels by 0.12 (root mean squares; both about 9% of that gap). Those of charged added O, of two holes and of two trapped electrons moved by up to 0.5. At the same structures, 16 r²SCAN levels differed in VASP by 0.04 eV, and 47 formation energies by 0.08 (root mean squares; 3 and 6% of that gap). From each method's conduction edge, 27 two-electron levels of added O, and of N, F or Cl in an O's place, lay on average 0.60 eV higher in r²SCAN than in the RPA with G₀W₀'s edge, and 0.42 higher in HSE06 (20 and 14% of G₀W₀'s gap). DD-PBE0's and HISS's differed from the RPA's by 2 and 4% of it (root mean squares).", "lab_check": "No energy or level of this defect in an amorphous film was compared with a measurement, so those and their trends with composition are unchecked. In crystals, the enthalpies of making ZnF₂ and GaF₃ from their metals' oxides and F₂, with O₂ given off, were compared with measured ones, at 298 K and with r²SCAN's harmonic modes. HSE06's were 2.5% off (0.05 eV for each F; a root mean square), within our bar of 0.2 eV, r²SCAN's and DD-PBE0's 3%, and HISS's 6%. In crystalline In₂O₃ and ZnO, r²SCAN's search found no form that traps further electrons. That agrees with measured films of In₂O₃ and (Mg,Zn)O, in which F is a shallow donor, though most of their F gives no carrier. HSE06's gap of amorphous InGaZnO₄ is 21% under measured ones, and DD-PBE0's and HISS's are 8 to 9% over.", "cell": {"atoms": "In36 Ga24 Zn12 O102", "side_Å": 12.98, "film's_density_g/cm³": 6.15}, "site": "cell 5, site 109 (InGa2Zn), an O that was chosen at random, apart from its cell's others", "that_O_in_the_perfect_film": {"its_metals_(and_how_many_O_each_has)": "Ga at 1.88 Å (4 O), Zn at 2.15 Å (5 O), In at 2.17 Å (6 O), Ga at 2.25 Å (6 O)", "Bader_charge_e": -1.31, "electron's_potential_energy_over_the_mean_at_O_eV": -0.23, "atoms_within_3.5_Å_of_it_xyz": "O 0.00 0.00 0.00; Ga -0.55 0.80 -1.61; Zn 2.02 0.56 -0.50; In -1.52 -1.33 0.79; Ga -0.35 1.08 1.95; O -0.31 -0.81 2.57; O 0.97 1.82 -1.83; O -2.32 0.53 1.49; O -0.54 2.67 0.95; O -0.80 -0.43 -2.96; O 2.09 -0.78 -2.26; O -1.76 2.20 -1.57; O 1.47 1.31 2.67"}, "cell's_gap_eV": {"r²SCAN": 1.36, "HSE06": 2.47, "DD-PBE0": 3.33, "HISS": 3.4, "HSE06, relaxed": 2.52}, "calculated_static_permittivity_in_the_correction": 14.0, "charges": [{"charge": "+1", "starting_structures": "26", "it_is": "a fluoride ion", "its_anions": [{"atom": "F", "its_metals_(and_how_many_O_each_has)": "Ga at 1.91 Å (3 O), In at 2.21 Å (5 O)", "Bader_charge_e": -0.8}], "from_the_chosen_site_Å": 0.47, "film's_change": {"furthest_move": "Zn by 0.34 Å"}, "atoms_within_3.5_Å_xyz": "F 0.00 0.00 0.00; Ga -0.32 1.10 -1.52; In -1.46 -1.08 1.25; Zn 2.53 0.95 -0.33; O 1.25 2.01 -1.47; O -0.56 -0.20 -2.75; Ga -0.16 1.43 2.46; O -1.99 0.85 1.88; O -0.05 -0.50 2.83; O -0.25 2.81 1.21; O 2.36 -0.52 -1.99; O -1.51 2.47 -1.30; O -2.63 -1.79 -0.37", "its_own_atoms'_wavenumbers_cm⁻¹": [435, 237, 184], "formation_energy_eV": {"r²SCAN": -1.09, "HSE06": -0.96, "DD-PBE0": -0.61, "HISS": -0.69, "HSE06, relaxed": -0.92}, "of_which_the_images'_correction_in_r²SCAN_eV": 0.1, "to_add_for_a_free_energy_eV": {"against": "1 bar of F₂ and 0.2 bar of O₂", "100 °C": -0.06, "400 °C": -0.11}}, {"charge": "−1", "starting_structures": "49, of which 29 shared their charge with a band, or had no bond to hold it", "it_is": "a fluoride ion, with two electrons trapped near it", "its_anions": [{"atom": "F", "its_metals_(and_how_many_O_each_has)": "Zn at 1.97 Å (5 O), Ga at 2.10 Å (4 O)", "Bader_charge_e": -0.83}], "trapped_electrons": {"of_the_highest_filled_level": "Ga with 3 O has 20% (and gains 0.57 e), In with 4 O has 19% (and gains 0.55 e)", "closest_of_those_metals": "Ga–In at 2.68 Å, against 3.35 in the perfect film"}, "from_the_chosen_site_Å": 1.33, "film's_change": {"furthest_move": "O by 0.63 Å", "move_over_0.5_Å": "1 O", "bonds_broken": "1 In–O and 1 Ga–O", "bonds_made": "1 In–O and 1 Ga–O"}, "atoms_within_3.5_Å_xyz": "F 0.00 0.00 0.00; Zn 1.22 0.68 -1.39; Ga -1.11 1.20 1.32; O -1.48 -0.65 1.74; Zn 2.15 0.63 1.25; Ga 0.02 -1.71 1.96; O 2.60 -0.50 -0.44; O 0.55 1.59 2.09; In -2.50 -1.08 -0.40; O 1.68 2.25 -0.17; O -1.70 2.41 0.09; O 0.69 -2.81 0.65; Ga -1.79 0.67 -2.30; O -0.22 1.69 -2.50; O 1.54 -0.92 2.60; Ga 2.19 -2.29 -0.34; O 0.98 -0.74 -3.09", "its_own_atoms'_wavenumbers_cm⁻¹": [441, 220, 182], "trapped_electrons'_Kohn–Sham_level_from_the_conduction_edge_eV": {"r²SCAN": -0.78, "HSE06": -1.42, "DD-PBE0": -2.22, "HISS": -2.05, "HSE06, relaxed": -1.46}, "formation_energy_eV": {"r²SCAN": 0.02, "HSE06": -0.14, "DD-PBE0": -0.51, "HISS": -0.44, "HSE06, relaxed": -0.18}, "of_which_the_images'_correction_in_r²SCAN_eV": 0.07, "to_add_for_a_free_energy_eV": {"against": "1 bar of F₂ and 0.2 bar of O₂", "100 °C": -0.06}}], "between_the_charges'_forms_in_r²SCAN_Å": {"+1 and −1": 1.7}, "levels_from_the_conduction_edge_eV": {"(+1/−1)": {"r²SCAN": 0.56, "HSE06": 0.41, "DD-PBE0": 0.05, "HISS": 0.13, "HSE06, relaxed": 0.37}}, "stablest_of_these_charges_at_the_conduction_edge,_before_any_hop": {"r²SCAN": "+1", "HSE06": "+1", "DD-PBE0": "+1", "HISS": "+1", "HSE06, relaxed": "+1"}, "those_methods_agree_on_it": true, "formation_energy_of_this_site's_bare_vacancy,_before_any_settling_elsewhere,_by_charge_eV": {"+2": {"r²SCAN": 3.37, "HSE06": 3.43, "DD-PBE0": 4.17, "HISS": 4.32, "HSE06, relaxed": 3.5}, "0": {"r²SCAN": 3.2, "HSE06": 3.0, "DD-PBE0": 3.04, "HISS": 3.36, "HSE06, relaxed": 3.0}}, "energy_of_filling_it_from_½F₂,_with_electrons_at_the_conduction_edge_eV": {"from charge 0 to +1": {"r²SCAN": -4.29, "HSE06": -3.96, "DD-PBE0": -3.64, "HISS": -4.05, "HSE06, relaxed": -3.92}, "from charge +2 to +1": {"r²SCAN": -4.46, "HSE06": -4.39, "DD-PBE0": -4.78, "HISS": -5.0, "HSE06, relaxed": -4.41}}, "if_it_parts_into_that_vacancy_and_a_distant_ion": {"added_ions_compared_in_this_cell": 2, "formation_energy_of_the_lowest_at_−1_eV": {"r²SCAN": -3.17, "HSE06": -3.17, "DD-PBE0": -3.58, "HISS": -3.98, "HSE06, relaxed": -3.19}, "its_sum_with_the_neutral_vacancy's_eV": {"r²SCAN": 0.03, "HSE06": -0.17, "DD-PBE0": -0.55, "HISS": -0.62, "HSE06, relaxed": -0.19}, "that_sum_over_the_searched_form_at_−1_eV": {"r²SCAN": 0.01, "HSE06": -0.02, "DD-PBE0": -0.03, "HISS": -0.18, "HSE06, relaxed": -0.01}, "level_(+1/−1)_with_that_sum,_from_the_conduction_edge_eV": {"r²SCAN": 0.56, "HSE06": 0.4, "DD-PBE0": 0.03, "HISS": 0.03, "HSE06, relaxed": 0.37}}, "notes": ["In r²SCAN, HSE06, DD-PBE0, HISS and relaxed HSE06 it's a shallow donor here, unless the ion can leave its site behind, and this form at −1 is at most metastable."], "note_on_the_runs": "A run of rough relaxations has up to four, with the time of all and the steps of the longest.", "run_times": ["rough r²SCAN relaxations of a search, in our DFT code, 25 runs (174 atoms): 57 to 1,936 s each on 4 vCPUs (AMD EPYC, Intel Xeon).", "relaxations with a learned potential, and not DFT (174 atoms): 6 s on one shared H100.", "r²SCAN relaxation and single point, in our DFT code, 4 runs (174 atoms): 168 to 244 s each on 8 vCPUs (AMD EPYC).", "single points in HSE06, DD-PBE0, HISS, with the search for lower states, in our DFT code, 3 runs (174 atoms): 41 to 49 s each on one H100.", "HSE06 relaxation and single point, in our DFT code, 3 runs (174 atoms): 25 to 35 s each on one H100.", "r²SCAN force constants by finite differences, in our DFT code, 3 runs (174 atoms): 209 to 423 s each on 8 vCPUs (AMD EPYC, Intel Xeon).", "the molecule F₂ in each method, with its modes, in our DFT code (2 atoms): 270 s on 8 vCPUs (AMD EPYC).", "the molecule O₂ in each method, in our DFT code (2 atoms): 291 s on 8 vCPUs (AMD EPYC).", "single points in r²SCAN, HSE06, DD-PBE0, HISS, with the search for lower states, in our DFT code (174 atoms): 139 s on one H100.", "single points in HSE06, with the search for lower states, in our DFT code (174 atoms): 41 s on one H100."]}